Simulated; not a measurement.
{"formula": "CaAg4In6", "space_group": "I-42m", "property": "optical response and colour of a metal", "method": {"name": "r²SCAN", "program": "dft", "known_error": "In our tests on 21 metals, its reflectance near 633 nm missed the measured one by 4 percentage points in the median, but by 19 to 28 in copper, TiN and AuAl₂, and in an earlier test by 38 in VN."}, "notes": ["The spectrum is that of independent particles, without local fields or spin–orbit coupling. The free electrons' damping isn't calculated, but taken as 0.1 eV. The transitions between bands are smeared by 0.1 eV, and their lifetimes, which would smooth peaks and dips, are left out.", "A reflectance is a flat surface's at normal incidence, and the colour is that of its mirror reflection in daylight. They and ε are means over polarisations. The film is free-standing and has that mean ε, and the sunlight is AM1.5G. The sphere is far smaller than the wavelength, and a value for a range is a mean over photon energy.", "r²SCAN puts the filled d bands of Ag too high, so any transitions from them begin too low, in a true metal by some tenths of an eV.", "The lowest plasmon is taken as the first energy at which ε₁ rises through zero with an ε₂ under 2, or under 5 if that zero is sharp. The strongest peak of energy loss can lie far higher. Over 8 eV ε₁ often grazes zero, so the plasmon can be many eV wide, and another zero could have counted. Its energy hasn't been tested against measurement."], "structure": {"cell": {"a": 7.191, "c": 10.266}, "sites": [["Ca", "2a", 0, 0, 0], ["Ag", "8i", 0.1752, 0.1752, 0.4272], ["In", "4c", 0, 0.5, 0], ["In", "8i", 0.1802, 0.1802, 0.7084]], "relaxed_in": "r²SCAN", "starting_structure": "a calculated one from the Alexandria database"}, "values": {"unscreened_plasma_energy_of_free_electrons_eV": 4.65, "least_unscreened_plasma_energy_over_polarisations_eV": 4.26, "polarisation_of_plasmon_and_onset": "across c", "lowest_plasmon_eV": 10.54, "interband_onset_eV": null, "reflectance_percent": {"450 nm": 72, "550 nm": 72, "633 nm": 74, "650 nm": 75}, "permittivity_at_633_nm": {"ε1": -19, "ε2": 21}, "interband_ε2": {"0.5 eV": 96, "0.75 eV": 57, "1 eV": 59, "1.25 eV": 45, "1.5 eV": 36, "2 eV": 20, "3 eV": 8.4, "5 eV": 2.4}, "plasmonic_quality_−ε1/ε2_at_633_nm": 0.89, "colour_CIELAB": {"L*": 88, "a*": 0, "b*": 1, "C*": 1}, "sunlight_absorbed_by_an_opaque_piece_percent": 26, "daylight_through_a_10_nm_film_percent": 20, "width_of_hyperbolic_range_eV": 0.0, "absorption_of_a_small_sphere_in_water_um2_per_um3": {"400 to 700 nm": 13, "700 to 1350 nm": 3.0}, "mean_interband_ε2_from_800_to_2500_nm": 54}, "ground_state": {"method": "r²SCAN", "program": "dft", "energy_above_hull_meV_per_atom": 98, "magnetic_order": "none"}, "notes_on_the_results": {"notes": ["The free electrons' plasma energy is 4.65 eV (4.8 across c and 4.3 along c). The plasmon is given for light polarised across c, where the crystal conducts best. With the transitions between bands, the lowest plasmon lies at 10.54 eV, where that polarisation's ε₁ rises through zero and ε₂, with the free electrons' part, is 0.77.", "For light polarised across c, the ε₂ of the transitions between bands is already over 1 at 0.3 eV, the lowest energy that is looked at, so no onset is given. A clear window, in which it stays under 1 just above the plasmon, is looked for only where the plasmon lies under 5 eV.", "At 633 nm, depending on the polarisation, it reflects 75% across c and 72% along c, a contrast of 3 points.", "The absorption of a small sphere of it in water has no strong, clear peak between 0.5 and 5 eV, but rises to 219 μm² per μm³ by 5 eV. The sphere's plasmon needs ε₁ near −3.5 and a small ε₂."]}, "run_times": {"this_property": ["r²SCAN single point with independent-particle optics (11 atoms, 6×6×6 k-mesh, 163 bands, k·p interpolation between the k-points): 2.0 min on 4 vCPUs (Intel Xeon)."]}}